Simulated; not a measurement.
{"material": "amorphous Ge₂₁Te₄₆S₂₅Se₈", "family": "selector and phase-change alloys", "design": {"base": "Te", "second": "Se", "second_percent": 8, "third": "Ge", "third_percent": 21, "fourth": "S", "fourth_percent": 25}, "nominal_atomic_percent": {"Ge": 21.0, "S": 25.0, "Se": 8.0, "Te": 46.0}, "method": "A learned potential (a NEP) cooled 6 melts of about 100 atoms (starting temperature 1200 K) at 0.7 K/ps, under 0.3 GPa, and another, PET-MAD, annealed them. r²SCAN+rVV10 then relaxed each glass's atoms and volume at 0 K. The melts were cooled under a load, which was chosen to bring six trial glasses near their measured densities. So fast a quench leaves more disorder than a real glass has, and the composition may really crystallise or unmix. VASP then calculated the cells in r²SCAN+rVV10 at one k-point, without spin. A cell counts as relaxed if no force is over 0.15 eV/Å. A learned potential proposes how the ions follow a strain or a field, and directions in which it slides are pinned. That can leave one cell's modulus a fifth too high. The moduli are Voigt's averages, an upper bound. Neighbours are counted within 0.4 Å of the sum of their covalent radii but not across four-membered rings, and their means are over the atoms. The mean bond length averages each kind of bond's median. The formation energy is from the elements' crystals and molecules, whose runs had their own cutoff and k-meshes, with no correction. The electrons' responses are plain r²SCAN's. The spectrum is of independent electrons on a finer mesh, with the empty bands raised by HSE06's shift. Tauc's line is fitted where α is 100,000 to 400,000 per cm. The index is at 1550 nm, from that spectrum alone. The index leaves out the defects' absorption, below the Tauc gap or under 0.25 eV in r²SCAN. A nearly gapless cell's index can be a fifth from the others'.", "check_against_measurements": {"summary": "Against measurements on chalcogenide films and glasses, this method's mean error, and its root-mean-square error in a change, were: density 3% low and 4% (32 cases, and 1 with no value); Young's modulus 14% low and 20% (32 cases); index 7% high and 11% (18 cases); dielectric constant κ 4% high and 24% (8 cases, and 2 with no value); Tauc gap 22% low and 29% (27 cases). Over amorphous materials of all sorts, they were 1% high and 2% for 50 bond lengths, and 1% high and 13% for 53 coordination numbers. Between like materials the Tauc gap did no better than predicting no change. There were too few cases to judge dielectric constant κ. No formation energy or thermal conductivity was compared.", "properties": {"density": {"bar": "met", "least_change_taken_as_resolved": "10%"}, "Young's modulus": {"bar": "missed, with an error in a change of 20%, against a bar of 13% and 44% for predicting no change", "least_change_taken_as_resolved": "22%"}, "refractive index": {"bar": "missed, with an error in a change of 11%, against a bar of 3.5% and 22% for predicting no change", "least_change_taken_as_resolved": "13%"}, "mean bond length": {"bar": "missed, with an error in a change of 2.7% among films, against a bar of 2% and 22% for predicting no change", "least_change_taken_as_resolved": "4%"}, "mean coordination number": {"bar": "missed, with an error in a change of 13% (15% among films), against a bar of 10% and 69% for predicting no change", "least_change_taken_as_resolved": "17%"}}, "failed": {"Tauc gap, between like materials": "an error in a change of 29%, against a bar of 9% and 24% for predicting no change"}}, "remarks": ["Tauc's line is fitted to the cells' mean r²SCAN spectrum of independent electrons, raised by that much, where α is 100,000 to 400,000 cm⁻¹."], "density_g_per_cm3": {"mean": 4.543, "standard_error": 0.029, "cells": 6}, "youngs_modulus_gpa": {"mean": 19.771, "standard_error": 0.793, "cells": 6}, "refractive_index": {"mean": 3.281, "standard_error": 0.108, "cells": 4}, "static_dielectric_constant": {"mean": 21.756, "standard_error": 3.799, "cells": 2}, "tauc_gap_ev": {"mean": 0.922, "standard_error": 0.05, "cells": 4}, "mean_coordination": {"mean": 2.48, "standard_error": 0.019, "cells": 6}, "mean_bond_length_angstrom": {"mean": 2.494, "standard_error": 0.006, "cells": 6}, "formation_energy_ev_per_atom": {"mean": -0.083, "standard_error": 0.003, "cells": 6}, "reuss_lower_bound_on_youngs_modulus_gpa": 18.147, "neighbours": {"Ge": {"Ge": {"number": 0.032, "median_distance_angstrom": 2.466}, "S": {"number": 2.302, "median_distance_angstrom": 2.244}, "Se": {"number": 0.667, "median_distance_angstrom": 2.381}, "Te": {"number": 0.976, "median_distance_angstrom": 2.609}}, "S": {"Ge": {"number": 1.933, "median_distance_angstrom": 2.244}, "Te": {"number": 0.053, "median_distance_angstrom": 2.44}}, "Se": {"Ge": {"number": 1.75, "median_distance_angstrom": 2.381}, "Te": {"number": 0.25, "median_distance_angstrom": 2.604}}, "Te": {"Ge": {"number": 0.446, "median_distance_angstrom": 2.609}, "S": {"number": 0.029, "median_distance_angstrom": 2.44}, "Se": {"number": 0.043, "median_distance_angstrom": 2.604}, "Te": {"number": 1.623, "median_distance_angstrom": 2.794}}}, "spectrum": {"note": "Near and below the gap it includes the defect states that so fast a quench leaves.", "photon_energy_ev": [0.4, 0.9, 1.4, 1.9, 2.4, 2.9, 3.4, 3.9], "epsilon_2": [0.0, 0.174, 3.018, 7.083, 9.233, 9.618, 8.906, 7.573]}, "notes_on_the_results": {"remarks": ["Cell 1 gave no response to a field. The electrons didn't reach self-consistency.", "Cell 3 gave no response to a field. The electrons didn't reach self-consistency.", "HSE06's highest filled and lowest empty levels at Γ, which may be a defect's, lie 1.25, 0.96, 1.43, 1.17 eV apart in the cells. It puts the six levels on each side of the gap 0.42 eV further apart, on average, than r²SCAN does.", "The cells' own indices are 3.339, 3.416, 2.940, 3.404, and those cells' mean density is 4.529 g/cm³."]}, "run_times": ["melt and quench on a learned NEP in LAMMPS, and an anneal on PET-MAD-S 1.6, 6 runs (100 atoms): 964 to 1,118 s each on 4 vCPUs (AMD EPYC).", "r²SCAN+rVV10 relaxation in VASP, 6 runs (100 atoms): 718 to 2,105 s each on 16 vCPUs (AMD EPYC, Intel Xeon).", "r²SCAN response to a field in VASP, with no result, 2 runs: 8,545 to 8,739 s each on 16 vCPUs (AMD EPYC).", "r²SCAN+rVV10 elastic constants in VASP, 6 runs (100 atoms): 1,000 to 1,912 s each on 16 vCPUs (AMD EPYC, Intel Xeon).", "HSE06 levels in VASP, 4 runs (100 atoms): 241 to 284 s each on 16 vCPUs (AMD EPYC).", "r²SCAN optical spectrum in VASP, 4 runs (100 atoms): 415 to 858 s each on 16 vCPUs (AMD EPYC, Intel Xeon).", "r²SCAN response to a field in VASP, 2 runs (100 atoms): 1,462 to 1,803 s each on 16 vCPUs (Intel Xeon).", "r²SCAN+rVV10 force constants in VASP, 2 runs (100 atoms): 677 to 791 s each on 16 vCPUs (AMD EPYC)."]}